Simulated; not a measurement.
{"formula": "SrCu2F8", "space_group": "I-4", "property": "band gap", "method": {"name": "HSE06, without phonons or spin–orbit coupling, but for the values that name the coupling", "program": "dft", "known_error": "In our one test on a compound with trivalent Cu, Ag or Au, the mixed-valent AgO, HSE06's gap was a few tenths of an eV narrower than the measured one, though it often overstates other metals' gaps between d levels."}, "notes": ["If this gap lies between the filled and the empty d levels of Cu, HSE06 may overstate it, since in pyrite it sets such levels over 1 eV farther apart than GW does (Zhang and Jiang, 2021, Front. Chem. 9, 747972).", "HSE06's band edges were sought on its k-mesh, at points where the ground state's bands lie at or near their edges, and where its own levels pointed to a narrower gap. So a place that symmetry doesn't fix is usually taken from those bands, and is only rough.", "Coordinates of k are in the reciprocal axes of the conventional cell."], "values": {"band_gap_eV": 3.93, "gap_type": "indirect", "valence_top_at": "zone-boundary point k = (1, 0, 0)", "conduction_bottom_at": "zone-boundary point k = (0.5, 0.5, 0)", "least_direct_gap_eV": 3.99, "least_direct_gap_at": "near k = (0.58, 0.42, 0)", "band_gap_with_spin_orbit_eV": 3.91}, "structure": {"cell": {"a": 9.149, "c": 6.821}, "sites": [["Sr", "2a", 0, 0, 0], ["Sr", "2c", 0, 0.5, 0.25], ["Cu", "8g", 0.1591, 0.2168, 0.622], ["F", "8g", 0.0174, 0.8296, 0.7004], ["F", "8g", 0.0506, 0.7799, 0.2781], ["F", "8g", 0.1, 0.3878, 0.5458], ["F", "8g", 0.1647, 0.2489, 0.0295]], "relaxed_in": "r²SCAN", "starting_structure": "a guess, made by putting other elements into a known structure and scaling its cell"}, "ground_state": {"method": "r²SCAN", "program": "dft", "energy_above_hull_meV_per_atom": 50, "band_gap_eV": 1.86, "magnetic_order": "none"}, "notes_on_the_results": {"notes": ["The gap with spin–orbit coupling is HSE06's, less the 0.02 eV that the coupling takes from the gap in r²SCAN on this structure.", "In hindsight, the test on AgO probably shows no error of HSE06's."]}, "run_times": {"this_property": ["HSE06 single point with band energies (22 atoms, 45 k-points, bands at 6 k-points): 40 s on 16 vCPUs (Intel Xeon).", "r²SCAN+SOC single point with band energies (22 atoms, 32 k-points, with a search for the band edges over many further k-points): 70 s on 16 vCPUs (Intel Xeon).", "Together these used 29 vCPU-minutes.", "Of these, the runs added for a study of the band edges with spin–orbit coupling (methods run: r²SCAN+SOC) used 19 vCPU-minutes.", "A calculation may also rest on runs that weren't added for it."]}}